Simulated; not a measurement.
{"formula": "BaRuIn4", "space_group": "Pmma", "property": "Mössbauer parameters", "of": {"nucleus": "99Ru"}, "method": {"name": "r²SCAN", "program": "dft", "known_error": "In our tests its isomer shifts missed 11 measured ones by 0.06 mm/s on average, of a range of 1.9."}, "notes": ["The parameters are for atoms at rest. Velocities are for the γ ray of 89.4 keV. The coupling is eQVzz, for the excited level's tabulated quadrupole moment Q of +231 mb (Stone, IAEA, INDC(NDS)-0833, 2021).", "The isomer shift is against Ru metal, from the density at the nucleus by a straight line that is fitted to the measured shifts of 11 sites. Four of those are complex ions, which we calculated in salts of our own choice. We haven't compared this nucleus's calculated couplings with measured ones.", "Spin–orbit coupling is left out, which can move the gradients at and beside In. In our tests it moved some heavy elements' by next to nothing, and Bi's in Bi₂Se₃ by over half."], "caution": "Some of these results are doubtful; see the notes after them.", "structure": {"cell": {"a": 8.655, "b": 4.433, "c": 8.085}, "sites": [["Ba", "2e", 0.25, 0, 0.3905], ["Ru", "2e", 0.25, 0, 0.819], ["In", "2a", 0, 0, 0], ["In", "2f", 0.25, 0.5, 0.0519], ["In", "4j", 0.0724, 0.5, 0.7072]], "relaxed_in": "r²SCAN", "starting_structure": "a calculated one from the Open Quantum Materials Database"}, "values": {"sites": {"Ru": {"isomer_shift_mm_per_s": -0.57, "quadrupole_coupling_mm_per_s": 0.13, "Vzz_1e21_V_per_m2": 1.73, "asymmetry": 0.67, "Vzz_axis": "along b"}}}, "ground_state": {"method": "r²SCAN", "program": "dft", "energy_above_hull_meV_per_atom": 81, "magnetic_order": "none"}, "notes_on_the_results": {"notes": ["At Ru, a coarser mesh of k-points changes the quadrupole coupling by 0.02 mm/s.", "By Löwdin's projections, Ru's d orbitals hold 7.62 electrons, and dxy + dx²−y² − (dxz + dyz)/2 − dz² is −0.01, with z along the axis of Vzz. These counts move charge from anions to cations, so they compare only between sites with like neighbours, and to about 0.03 electron. A positive imbalance makes Vzz more positive, but uneven p orbitals, which aren't counted, often outweigh it."]}, "run_times": {"this_property": ["r²SCAN single point with electric field gradients, 2 runs (12 atoms): 8 s (300 k-points) and 20 s (560 k-points) on 16 vCPUs (AMD EPYC).", "r²SCAN single point (12 atoms, 300 k-points): 21 s on 16 vCPUs (Intel Xeon).", "Together these used 13 vCPU-minutes."]}}